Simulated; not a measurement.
{"formula": "Ca2Au3Al4Ge", "space_group": "P-4m2", "property": "electric field gradients and quadrupole couplings", "method": {"name": "r²SCAN", "program": "dft", "known_error": "These runs use's own PAW data, which differ from the ground state's."}, "notes": ["The gradients are for atoms at rest. Vzz is the tensor's principal value of largest size. A coupling is the size of eQVzz/h, for the isotope's tabulated quadrupole moment Q (Stone, IAEA, INDC(NDS)-0833, 2021). A site's number counts its element's sites in the structure's order.", "Spin–orbit coupling is left out, which can move the gradients at and beside Au. In our tests it moved some heavy elements' by next to nothing, and Bi's in Bi₂Se₃ by over half."], "caution": "Some of these results are doubtful; see the notes after them.", "values": {"sites": {"Ca": {"Vzz_1e21_V_per_m2": 1.38, "asymmetry": 0.55, "isotope": "43Ca", "quadrupole_coupling_size_MHz": 1.36, "highest_NQR_line_MHz": 0.283}, "Au1": {"Vzz_1e21_V_per_m2": -17.2, "asymmetry": 0.0, "Vzz_axis": "along c", "isotope": "197Au", "quadrupole_coupling_size_MHz": 227, "highest_NQR_line_MHz": 114}, "Au2": {"Vzz_1e21_V_per_m2": 2.33, "asymmetry": 0.52, "Vzz_axis": "at right angles to c", "isotope": "197Au", "quadrupole_coupling_size_MHz": 30.9, "highest_NQR_line_MHz": 16.1}, "Al1": {"Vzz_1e21_V_per_m2": -0.26, "asymmetry": 0.0, "isotope": "27Al", "quadrupole_coupling_size_MHz": 0.928, "highest_NQR_line_MHz": 0.278}, "Al2": {"Vzz_1e21_V_per_m2": -0.08, "asymmetry": 0.0, "isotope": "27Al", "quadrupole_coupling_size_MHz": 0.281, "highest_NQR_line_MHz": 0.084}, "Al3": {"Vzz_1e21_V_per_m2": 1.2, "asymmetry": 0.67, "isotope": "27Al", "quadrupole_coupling_size_MHz": 4.24, "highest_NQR_line_MHz": 1.19}, "Ge": {"Vzz_1e21_V_per_m2": -11.5, "asymmetry": 0.0, "isotope": "73Ge", "quadrupole_coupling_size_MHz": 54.6, "highest_NQR_line_MHz": 9.1}}}, "structure": {"cell": {"a": 4.344, "c": 10.648}, "sites": [["Ca", "2g", 0, 0.5, 0.2489], ["Au", "1a", 0, 0, 0], ["Au", "2g", 0, 0.5, 0.6317], ["Al", "1c", 0.5, 0.5, 0.5], ["Al", "1d", 0, 0, 0.5], ["Al", "2g", 0, 0.5, 0.8649], ["Ge", "1b", 0.5, 0.5, 0]], "relaxed_in": "r²SCAN", "starting_structure": "a calculated one from the Alexandria database"}, "ground_state": {"method": "r²SCAN", "program": "dft", "energy_above_hull_meV_per_atom": 41, "magnetic_order": "none"}, "notes_on_the_results": {"notes": ["At Au2, a coarser mesh of k-points changes the gradient by 7%.", "By Löwdin's projections in the DFT code, Au1's d orbitals hold 9.60 electrons, and dxy + dx²−y² − (dxz + dyz)/2 − dz² is +0.01, with z along the axis of Vzz; Au2's d orbitals hold 9.56 electrons, and dxy + dx²−y² − (dxz + dyz)/2 − dz² is −0.01, with z along the axis of Vzz. These counts move charge from anions to cations, so they compare only between sites with like neighbours, and to about 0.03 electron. A positive imbalance makes Vzz more positive, but uneven p orbitals, which aren't counted, often outweigh it.", "The gradient at Au1 and Au2 is less sure than the known error says. Those of linear gold(I) were 11 to 38% too small, and those of square-planar gold(III) up to 1.9 mm/s off, most of all where the measured one is near zero.", "At Ca, Al1, Al2, Al3 and Ge, a coarser mesh of k-points may change the gradient by up to a quarter, or by 0.04 × 10²¹ V/m² where it is small."]}, "run_times": {"this_property": ["r²SCAN single point with electric field gradients (10 atoms, 1,960 k-points): 7.2 min on 4 vCPUs (Intel Xeon).", "r²SCAN single point with electric field gradients on a coarser k-mesh as a check (10 atoms, 968 k-points): 2.2 min on 4 vCPUs (Intel Xeon).", "r²SCAN single point (10 atoms, 432 k-points): 31 s on 4 vCPUs (AMD EPYC).", "Together these used 39 vCPU-minutes."]}}